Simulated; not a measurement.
{"formula": "Cu4AlSi", "space_group": "Cmcm", "property": "electric field gradients and quadrupole couplings", "method": {"name": "r²SCAN", "program": "dft", "known_error": "In our tests on 74 crystals, 83 quadrupole couplings of various elements lay typically 10% from the measured ones, and within 25% four times in five, though small ones can be far off."}, "notes": ["The gradients are for atoms at rest. Vzz is the tensor's principal value of largest size. A coupling is the size of eQVzz/h, for the isotope's tabulated quadrupole moment Q (Stone, IAEA, INDC(NDS)-0833, 2021). A site's number counts its element's sites in the structure's order."], "caution": "Some of these results are doubtful; see the notes after them.", "structure": {"cell": {"a": 3.571, "b": 17.255, "c": 4.961}, "sites": [["Cu", "4a", 0, 0, 0], ["Cu", "4c", 0, 0.4253, 0.25], ["Cu", "8f", 0, 0.1481, 0.0017], ["Al", "4c", 0, 0.2725, 0.25], ["Si", "4c", 0, 0.5778, 0.25]], "relaxed_in": "r²SCAN", "starting_structure": "a calculated one from the Alexandria database"}, "values": {"sites": {"Cu1": {"Vzz_1e21_V_per_m2": -3.62, "asymmetry": 0.16, "Vzz_axis": "at 40° to its shortest bond (to Cu)", "isotope": "63Cu", "quadrupole_coupling_size_MHz": 19.3, "highest_NQR_line_MHz": 9.67}, "Cu2": {"Vzz_1e21_V_per_m2": -3.06, "asymmetry": 0.38, "Vzz_axis": "along a", "isotope": "63Cu", "quadrupole_coupling_size_MHz": 16.3, "highest_NQR_line_MHz": 8.33}, "Cu3": {"Vzz_1e21_V_per_m2": -3.58, "asymmetry": 0.18, "Vzz_axis": "at 19° to its shortest bond (to Cu)", "isotope": "63Cu", "quadrupole_coupling_size_MHz": 19.1, "highest_NQR_line_MHz": 9.58}, "Al": {"Vzz_1e21_V_per_m2": -2.29, "asymmetry": 0.04, "isotope": "27Al", "quadrupole_coupling_size_MHz": 8.12, "highest_NQR_line_MHz": 2.44}, "Si": {"Vzz_1e21_V_per_m2": 2.14, "asymmetry": 0.59}}}, "ground_state": {"method": "r²SCAN", "program": "dft", "energy_above_hull_meV_per_atom": 81, "magnetic_order": "none"}, "notes_on_the_results": {"notes": ["At Cu2, a coarser mesh of k-points changes the gradient by 5%.", "By Löwdin's projections, Cu1's d orbitals hold 9.73 electrons, and dxy + dx²−y² − (dxz + dyz)/2 − dz² is −0.05, with z along the axis of Vzz; Cu2's d orbitals hold 9.73 electrons, and dxy + dx²−y² − (dxz + dyz)/2 − dz² is −0.06, with z along the axis of Vzz; Cu3's d orbitals hold 9.71 electrons, and dxy + dx²−y² − (dxz + dyz)/2 − dz² is −0.02, with z along the axis of Vzz. These counts move charge from anions to cations, so they compare only between sites with like neighbours, and to about 0.03 electron. A positive imbalance makes Vzz more positive, but uneven p orbitals, which aren't counted, often outweigh it.", "At Al and Si, a coarser mesh of k-points may change the gradient by up to a quarter, or by 0.04 × 10²¹ V/m² where it is small."]}, "run_times": {"this_property": ["r²SCAN single point with electric field gradients (12 atoms, 1,260 k-points): 15 s on 16 vCPUs (AMD EPYC).", "r²SCAN single point with electric field gradients (12 atoms, 560 k-points): 28 s on 4 vCPUs (AMD EPYC).", "r²SCAN single point (12 atoms, 560 k-points): 39 s on 4 vCPUs (AMD EPYC).", "Together these used 8.5 vCPU-minutes."]}}